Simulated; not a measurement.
{"formula": "Mn3PdO8", "space_group": "R-3m", "property": "band gap and magnetic moments under pressure", "method": {"name": "r²SCAN+U+rVV10 (U = 1.7 eV on Mn), from cells of slightly less and more volume with the shape and atoms relaxed, at 0 K", "program": "dft", "known_error": "In our tests of r²SCAN on nine mostly stiff crystals without moments, the gap's dE/d ln V was on average 1.0 eV from the measured one and its dE/dP 7 meV per GPa, though a soft crystal's error per GPa can be many times that, and those tests say nothing of a magnet's slopes."}, "notes": ["Its molecules, chains or layers are only weakly bound to one another, so the modulus, and any slope per GPa, is rough.", "The remaining notes are on the crystal's structure and ground state.", "In our tests on oxides, the gap in r²SCAN with a U missed measured ones by 0.5 eV on average, and was about as often too wide as too narrow.", "r²SCAN+U+rVV10 can choose the wrong magnetic order, or give one to a crystal that really has none."], "caution": "The crystal's structure or ground state is in some doubt; see the notes after the results.", "structure": {"cell": {"a": 5.818, "c": 13.163}, "sites": [["Mn", "9d", 0.5, 0, 0.5], ["Pd", "3b", 0, 0, 0.5], ["O", "6c", 0, 0, 0.2384], ["O", "18h", 0.1604, 0.8396, 0.0937]], "relaxed_in": "r²SCAN+U+rVV10 (U = 1.7 eV on Mn)", "starting_structure": "a calculated one, made by putting other elements into a structure from the Materials Project or the Crystallography Open Database and relaxing it with the learned potential PET-OMat"}, "values": {"gap_slope_with_pressure_meV_per_GPa": -28.4, "gap_slope_with_log_volume_eV": 1.35, "least_direct_gap_slope_with_log_volume_eV": 1.36, "log_moment_slope_with_log_volume": 0.11, "hydrostatic_bulk_modulus_GPa": 47.4}, "ground_state": {"method": "r²SCAN+U+rVV10", "program": "dft", "energy_above_hull_meV_per_atom": 81, "band_gap_eV": 1.8, "magnetic_order": "ferromagnetic", "kind_of_order_is_decided_in_this_method": false}, "notes_on_the_results": {"notes": ["With 2% less and more volume (steps of 0.02 in ln V), and the shape and atoms relaxed, in the same magnetic order, the pressure changes by +1.08 and −0.82 GPa, which is a bulk modulus of 47.4 GPa. Each 1% of volume changes a by 0.05% and c by 0.89%.", "The r²SCAN+U+rVV10 gap changes by −27 meV when squeezed and by +27 meV when stretched, so dE/d ln V is 1.35 eV and dE/dP is −28.4 meV per GPa.", "The least direct gap changes by −27 meV when squeezed and by +28 meV when stretched, so its dE/d ln V is 1.36 eV and its dE/dP is −28.8 meV per GPa.", "The integral of the spin density's size, which is 0.85 μB per atom, changes by −0.22% when squeezed and by +0.21% when stretched, so d ln m/d ln V is 0.11. The net moment doesn't change.", "The remaining notes are on the crystal's structure and ground state.", "The magnetic order is undecided, since the lowest states are too close to rank with confidence.", "The gap depends on the order: in r²SCAN+U+rVV10 and on the same k-points, another state, with opposed spins and no net moment, has a gap that is 0.13 eV wider."]}, "run_times": {"this_property": ["r²SCAN+U+rVV10 relaxation in a fixed cell, 5 runs (12 atoms, 7×7×7 k-mesh, spin-polarised): from 12 s (1 step) to 17 s (4 steps) on 16 vCPUs, summing to 72 s.", "r²SCAN+U+rVV10 single point with band energies, 3 runs (12 atoms, 7×7×7 k-mesh, bands at 46 k-points, spin-polarised): 10 to 11 s each on 16 vCPUs (AMD EPYC), summing to 31 s.", "Together these used 27 vCPU-minutes."]}}